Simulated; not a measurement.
{"formula": "Mg2(BO3)F", "space_group": "Pnma", "property": "quasiparticle band gap", "method": {"name": "G₀W₀ from r²SCAN, without phonons or spin–orbit coupling", "program": "dft", "known_error": "In our tests on 11 crystals to which it gave over 7 eV, G₀W₀ from r²SCAN missed the measured band gap by 0.45 eV on average and by up to 0.9, and was too wide in all five oxides and too narrow in three of four fluorides."}, "notes": ["Excitons absorb light below this gap: by some tens of meV in a covalent semiconductor, by up to several tenths of an eV in an oxide, and by 1 to 4 eV where molecular ions or separate groups, such as NO₂⁻ or VO₄³⁻, hold them.", "The DFT code gives the quasiparticle levels, and our own scripts extrapolate them in plane waves and k-points and interpolate them onto a denser mesh of k-points.", "Coordinates of k are in the reciprocal axes of the conventional cell."], "caution": "Some of these results are doubtful; see the notes after them.", "structure": {"cell": {"a": 9.328, "b": 3.091, "c": 9.41}, "sites": [["Mg", "4c", 0.1017, 0.25, 0.1813], ["Mg", "4c", 0.1345, 0.25, 0.57], ["B", "4c", 0.173, 0.25, 0.87], ["O", "4c", 0.0285, 0.25, 0.8571], ["O", "4c", 0.2387, 0.25, 0.0025], ["O", "4c", 0.2569, 0.25, 0.7483], ["F", "4c", 0.0081, 0.25, 0.39]], "relaxed_in": "r²SCAN", "starting_structure": "a measured one from the Crystallography Open Database"}, "values": {"band_gap_eV": 8.4, "gap_type": "indirect, but nearly direct", "valence_top_at": "zone-boundary point k = (0, 0.5, 0.5)", "conduction_bottom_at": "Γ", "least_direct_gap_eV": 8.42, "least_direct_gap_at": "Γ", "numerical_error_eV": 0.1, "quasiparticle_weight_at_valence_top": 0.81, "quasiparticle_weight_at_conduction_bottom": 0.88, "gap_between_the_same_states_in_r²SCAN_eV": 5.42, "gap_between_the_same_states_with_bare_exchange_eV": 15.4}, "ground_state": {"method": "r²SCAN", "program": "dft", "energy_above_hull_meV_per_atom": 4, "band_gap_eV": 5.41, "magnetic_order": "none"}, "notes_on_the_results": {"notes": ["Other k-points, in another valley or along a flat band, lie so near an edge in energy that whether the gap is direct is too close to tell. Taken at face value, the valence band is about as high at a point near k = (0, 0.38, 0) as at the zone-boundary point k = (0, 0.5, 0.5).", "In r²SCAN the valence-band top is at a point near k = (0, 0.36, 0), where G₀W₀'s band is too near its own top to tell which is higher.", "On 24 k-points, with the screening and the empty bands cut off at 100 eV, G₀W₀'s gap is an unconverged 7.70 eV. Extrapolating the mesh, from 12 and 24 points, changes that by +0.01 eV. Extrapolating the basis, by runs with harder PAW files and cutoffs of up to 260 eV on a coarser mesh, and by a remainder that is fitted to higher cutoffs in small cells, changes it by +0.69 eV. An edge lies between the mesh's points, where the correction is interpolated. The numerical error is about ±0.10 eV, mostly from the basis.", "Leaving out phonons usually makes so wide a gap wider than the real one, but G₀W₀ itself can fall short here, and the two errors then partly cancel: against measured gaps with the phonons' narrowing removed, G₀W₀ from r²SCAN was 0.3 eV too narrow in MgO and 0.9 in LiF."]}, "run_times": {"this_property": ["G₀W₀@r²SCAN quasiparticle energies with their ground state, 4 runs (28 atoms): from 12 s (3 k-points, 712 bands, 100 eV screening cutoff) to 43 s (12 k-points, 712 bands, 100 eV screening cutoff) on 4 vCPUs (AMD EPYC), summing to 2.0 min.", "G₀W₀@r²SCAN quasiparticle energies with their ground state, 2 runs (28 atoms): 25 s (24 k-points, 712 bands, 100 eV screening cutoff) and 47 s (3 k-points, 2,679 bands, 260 eV screening cutoff) on 16 vCPUs (AMD EPYC).", "r²SCAN single point with band energies (28 atoms, 32 k-points, bands at 9 k-points): 15 s on 4 vCPUs (Intel Xeon).", "Together these used 28 vCPU-minutes."]}}